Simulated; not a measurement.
{"formula": "ZrNi4Si2", "space_group": "P4_2/mnm", "property": "orbital make-up of the electronic states", "method": {"name": "r²SCAN, with Löwdin's projections of the states", "program": "our DFT code", "known_error": "In our tests on 61 crystals, our DFT code and VASP agreed within 0.05 eV on a centre and 1 point on a share nine times in ten, but another choice of orbitals often changes a share by 10 to 60% of itself, and typically moves a centre by 0.1 eV, or by 0.3 for an early metal's d and 0.7 for a metal's p."}, "notes": ["Our DFT code projects the states on free atoms' orbitals, made orthogonal by Löwdin's method, and our own script averages over energy, so counts and shares are approximate.", "A shell's centre is the mean energy of the middle 80% of its filled states, over all its element's atoms, and its marks are the means around their 10% and 90% points. Its count includes its share of the bonds, so a formally empty shell has one too.", "Energies are from the Fermi level, and states are counted down to −12 eV, or −17 for Zr 4d and Si 3p. A shell may have gaps between its marks, so its centre is a mean and needn't be a level. Weight in a distant band can pull a mark far out, and the centre too.", "Densities of states are of both spins, and are converged to about 5%, except beside narrow peaks and in dips. Those at the Fermi level are averaged over about 0.1 eV, so beside a steep edge they take in its tail.", "The rest of the states lies in shells that aren't named, such as most elements' outer s, or in no orbital, as between the atoms. Most metals' empty p shells aren't projected on, so their neighbours' counts and shares take in part of that weight."], "structure": {"cell": {"a": 6.92, "c": 3.645}, "sites": [["Zr", "2a", 0, 0, 0], ["Ni", "8i", 0.1578, 0.5886, 0], ["Si", "4f", 0.2806, 0.2806, 0]], "relaxed_in": "r²SCAN", "starting_structure": "a calculated one from the Alexandria database"}, "values": {"filled_shells": {"Zr 4d": {"electrons_per_atom": 3.2, "centre_eV": -2.75, "lower_mark_eV": -7.1, "upper_mark_eV": -0.3}, "Ni 3d": {"electrons_per_atom": 8.9, "centre_eV": -2.27, "lower_mark_eV": -4.1, "upper_mark_eV": -0.8}, "Si 3p": {"electrons_per_atom": 3.1, "centre_eV": -4.15, "lower_mark_eV": -6.3, "upper_mark_eV": -1.2}}, "states_at_the_fermi_level_per_eV_per_atom": 0.7, "mean_states_per_eV_per_atom_in_ranges_from_the_fermi_level": {"−1.5 to 0 eV": 1.17, "−0.3 to 0 eV": 0.78, "0 to 0.3 eV": 0.7, "0 to 1.5 eV": 0.47}, "shares_at_the_fermi_level_percent": {"Ni 3d": 59, "Zr 4d": 20, "Si 3p": 15, "the rest": 6}, "states_at_the_fermi_level_per_eV_per_atom_of_its_element": {"Zr 4d": 0.96, "Ni 3d": 0.72, "Si 3p": 0.37}}, "ground_state": {"method": "r²SCAN", "program": "our DFT code", "energy_above_hull_meV_per_atom": 45, "magnetic_order": "none"}, "notes_on_the_results": {"notes": ["Within 1.5 eV of the Fermi level the density of states, per eV and atom and averaged over about 0.1 eV, is highest (1.77) at −1.10 eV. Within 1.5 eV of the Fermi level it is lowest (0.20) at +0.95 eV."]}, "run_times": {"this_property": ["Our DFT code, r²SCAN single point with density of states (14 atoms, 250 k-points, 1,800-point k-mesh for the density of states): 27 s on 16 vCPUs (Intel Xeon)."]}}